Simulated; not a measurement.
{"formula": "V3Se4", "space_group": "C2/m", "property": "dilute substitutional solute", "of": {"solute": "P"}, "method": {"name": "r²SCAN supercell, relaxed in a fixed cell and corrected for its strain", "program": "dft", "known_error": "In pure non-magnetic metals, plain r²SCAN missed 22 measured heats of solution by 0.13 eV on average and up to 0.5, 32 changes of volume by 0.6 Å³ and up to 3.8, with transition metals' the worst, and 18 bindings with a vacancy by 0.07 eV and up to 0.2, and all three heats at saturation were 0.3 to 0.7 eV too high; no compound was checked; no magnet was checked in this functional."}, "notes": ["One atom of P took the place of one of Se or V in an antiferromagnetic supercell of 56 atoms that repeats every 9.7 Å, and the atoms were relaxed in the fixed cell. Each of four unlike sites was calculated.", "An element's sites are numbered in the order in which the structure lists them.", "The remaining notes are on the crystal's structure and ground state.", "r²SCAN can give a metal moments that are too large, or that the real one lacks, and can choose the wrong order.", "r²SCAN's large moments on V made several metals' volumes over 5% too large in our tests."], "caution": "Some of these results are doubtful; see the notes after them.", "values": {"replaces": "Se", "site": ["Se", "4i", 0.3647, 0, 0.0257], "heat_of_solution_from_its_element_eV": 0.17, "chemical_potential_of_the_replaced_atom_for_that_heat_from_its_element_eV": -0.98, "heat_of_solution_at_saturation_eV": 0.73, "change_of_volume_Å3_per_solute_atom": -6.1}, "structure": {"cell": {"a": 13.303, "b": 3.601, "c": 6.352, "beta": 116.88}, "sites": [["V", "2a", 0, 0, 0], ["V", "4i", 0.2571, 0, 0.2914], ["Se", "4i", 0.1146, 0, 0.4479], ["Se", "4i", 0.3647, 0, 0.0257]], "relaxed_in": "r²SCAN", "starting_structure": "a measured one from the Crystallography Open Database"}, "ground_state": {"method": "r²SCAN", "program": "dft", "energy_above_hull_meV_per_atom": 0, "magnetic_order": "antiferromagnetic"}, "notes_on_the_results": {"notes": ["Its heat of solution on Se2 is 0.17 eV, counted from black P (space group Cmce; measured enthalpies usually start from red P or else from white P, which lies higher). That is for the growth of the host that favours the solute most, with a chemical potential, counted from the element at 0 K, of −0.98 eV for Se, in equilibrium with solid VSe from the Materials Project. The heat would be 0.24 eV on Se1, 1.24 eV on V2 and 1.66 eV on V1, in the growth that favours each. So those differences needn't be site preferences. The P prefers the site of Se2 to that of V2 by 1.84 eV where the host is grown poorest in Se, and the site of Se2 to that of V2 by 0.48 eV where it is poorest in V. At saturation the heat on Se2 is 0.73 eV, with chemical potentials, counted from the elements at 0 K, of −0.14 eV for P and −0.56 eV for Se, in equilibrium with solid VP from the Materials Project and solid VP₂ from the Materials Project. The higher the heat at saturation, the less dissolves.", "With the P on Se2, relaxing moves the nearest atoms: 5 V by 0.11 Å inwards on average. The P ends 0.06 Å off the site, and as nearest neighbours has 5 V at 2.48 to 2.58 Å. By the cell's stress and the host's bulk modulus, each atom of P would shrink the crystal by 6.1 Å³, or 31% of a mean atom's volume. The P has next to no moment.", "On Se1 the P would change the volume by −4.8 Å³, has a moment of 0.12 μB, and has 4 V at 2.37 to 2.45 Å. On V2 it would change the volume by +6.3 Å³, has next to no moment, and has 6 Se at 2.37 to 2.79 Å. On V1 it would change the volume by +4.5 Å³, has next to no moment, and has 6 Se at 2.60 Å.", "No site between the atoms was calculated. Each cell was relaxed again after the P had been pushed 0.3 Å off its place, so that no symmetry could hold it. That gained no more than 0.02 eV. A lower form may still have been missed. Zero-point motion and the entropy of vibrations are left out.", "Only the neutral solute was calculated. The host's bands only touch or overlap slightly, so the real crystal may have a gap, and a charged solute may then cost less.", "The remaining notes are on the crystal's structure and ground state.", "Its volume ends 6% larger than in the measured structure from which it began, which is beyond the usual error.", "In its magnetic order, a distortion strains the crystal by up to 1.1% and shifts atoms by up to 0.04 Å, which is averaged out in the structure that is given.", "The ground state's bands, in r²SCAN, touch or overlap only slightly, and that functional can close a real gap."]}, "run_times": {"this_property": ["Choice of a supercell: 2 s on 16 vCPUs (Intel Xeon).", "r²SCAN single point (14 atoms, 600 k-points, spin-polarised): 47 s on 16 vCPUs (AMD EPYC).", "r²SCAN single point, 6 runs (spin-polarised): from 50 s (14 atoms, 600 k-points) to 11 min (56 atoms, 150 k-points) on 16 vCPUs (AMD EPYC), summing to 38 min.", "r²SCAN relaxation in a fixed cell, 12 runs (56 atoms, 18 k-points, spin-polarised): from 97 s (5 steps) to 4.0 min (7 steps) on 16 vCPUs, summing to 33 min.", "Together these used 19 vCPU-hours.", "Its runs, timed or not, include those on the perfect crystal, but not any shared ones behind its elements' energies and its competing phases."]}}